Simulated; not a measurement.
{"material": "amorphous B₀.₇Hf₀.₃O₁.₆₅ on GaN", "family": "amorphous insulators on GaN and silicon carbide", "design": {"channel": "GaN", "host": "B", "guest": "Hf", "share": 0.3, "nitrogen": 0}, "what": "one periodic stack of amorphous B₀.₇Hf₀.₃O₁.₆₅ and GaN(0001), with two interfaces", "formula": "Ga120Hf14B32H18N120O85", "method": "Quenched from the melt with the learned potential PET-MAD, and partly relaxed in r²SCAN with the channel's inner planes held. The barriers use this stack's line-up, HSE06 edges for the channel, and dielectric-dependent PBE0 edges for the vibrating glass. The channel is two mirrored halves, whose backs are capped with hydrogen and face each other across a gap.", "check_against_measurements": {"summary": "Barriers for holes were compared with 18 photoemission values from three groups, mostly of simple oxides on GaN. A change of insulator within one group's values was 0.63 eV off, against 1.03 eV for predicting no change, but among the metal oxides alone it was hardly better than predicting no change. Barriers for electrons failed the same check (1.6 eV off, no better than no change), and oxynitrides, the interface's own dipole and the other properties are unchecked.", "properties": {"barrier for holes": {"bar": "missed, with an error in a change of 0.63 eV, where 0.5 was allowed and predicting no change gives 1.03", "least_change_taken_as_resolved": "0.65 eV"}}, "failed": {"barrier for electrons": "an error in a change of 1.63 eV, against a bar of 0.50 and 1.60 for predicting no change"}}, "caveats": ["The hybrid's gaps of these glasses can miss those of real films by about 2 eV either way. Silica's is 9.9 eV against a measured 8.9 (Afanas'ev and Stesmans, 2000), and MgO's barriers on GaN are 2.3 eV for holes and 0.1 for electrons, against a measured 1.2 and 2.8 (Supardan and colleagues, 2019)."], "caution": "Some of these results are doubtful; see the notes after them.", "quench_ps": 13.8, "barriers_ev": {"electrons": 3.151, "holes": 2.086}, "r2scan_gap_at_one_k_point_ev": 2.425, "largest_force_left_ev_angstrom": 0.055, "structure_from_learned_potential": {"lattice_angstrom": [[9.567, 5.524, 0.0], [-9.567, 5.524, 0.0], [0.0, 0.0, 46.058]], "sites_fractional": [["Ga", 0.981, 0.489, 0.609], ["Ga", 0.1633, 0.8308, 0.6108], ["Ga", 0.0003, 0.0005, 0.601], ["Ga", 0.1677, 0.3334, 0.6088], ["Ga", 0.3329, 0.6692, 0.6088], ["Ga", 0.3346, 0.1698, 0.6103], ["Ga", 0.5034, 0.5036, 0.6092], ["Ga", 0.6668, 0.8343, 0.6079], ["Ga", 0.4998, 0.9974, 0.6087], ["Ga", 0.6669, 0.3302, 0.6122], ["Ga", 0.8274, 0.6671, 0.6077], ["Ga", 0.8327, 0.1632, 0.6099], ["N", 0.1573, 0.6594, 0.597], ["N", 0.3317, 0.9995, 0.5968], ["N", 0.1666, 0.1685, 0.5936], ["N", 0.3331, 0.5011, 0.5964], ["N", 0.4995, 0.8332, 0.594], ["N", 0.4976, 0.3337, 0.5953], ["N", 0.664, 0.67, 0.5935], ["N", 0.834, 0.0002, 0.5932], ["N", 0.6666, 0.1642, 0.5961], ["N", 0.8247, 0.5004, 0.5937], ["N", 0.9986, 0.8322, 0.5948], ["N", 0.9998, 0.331, 0.5961], ["Ga", 0.165, 0.6652, 0.5537], ["Ga", 0.3333, 0.0003, 0.5537], ["Ga", 0.1687, 0.1687, 0.5516], ["Ga", 0.3343, 0.5005, 0.5533], ["Ga", 0.5001, 0.8336, 0.5524], ["Ga", 0.5005, 0.3336, 0.5535], ["Ga", 0.6661, 0.6669, 0.5522], ["Ga", 0.8318, 0.0001, 0.5514], ["Ga", 0.6666, 0.1671, 0.5536], ["Ga", 0.8314, 0.4992, 0.5525], ["Ga", 0.9997, 0.8312, 0.552], ["Ga", 1.0, 0.3329, 0.5532], ["N", 0.0, 0.5, 0.5389], ["N", 0.1667, 0.8333, 0.5389], ["N", 0.0, 0.0, 0.5389], ["N", 0.1667, 0.3333, 0.5389], ["N", 0.3333, 0.6667, 0.5389], ["N", 0.3333, 0.1667, 0.5389], ["N", 0.5, 0.5, 0.5389], ["N", 0.6667, 0.8333, 0.5389], ["N", 0.5, 0.0, 0.5389], ["N", 0.6667, 0.3333, 0.5389], ["N", 0.8333, 0.6667, 0.5389], ["N", 0.8333, 0.1667, 0.5389], ["Ga", 0.0, 0.5, 0.4964], ["Ga", 0.1667, 0.8333, 0.4964], ["Ga", 0.0, 0.0, 0.4964], ["Ga", 0.1667, 0.3333, 0.4964], ["Ga", 0.3333, 0.6667, 0.4964], ["Ga", 0.3333, 0.1667, 0.4964], ["Ga", 0.5, 0.5, 0.4964], ["Ga", 0.6667, 0.8333, 0.4964], ["Ga", 0.5, 0.0, 0.4964], ["Ga", 0.6667, 0.3333, 0.4964], ["Ga", 0.8333, 0.6667, 0.4964], ["Ga", 0.8333, 0.1667, 0.4964], ["N", 0.1667, 0.6667, 0.4825], ["N", 0.3333, 1.0, 0.4825], ["N", 0.1667, 0.1667, 0.4825], ["N", 0.3333, 0.5, 0.4825], ["N", 0.5, 0.8333, 0.4825], ["N", 0.5, 0.3333, 0.4825], ["N", 0.6667, 0.6667, 0.4825], ["N", 0.8333, 1.0, 0.4825], ["N", 0.6667, 0.1667, 0.4825], ["N", 0.8333, 0.5, 0.4825], ["N", 0.0, 0.8333, 0.4825], ["N", 1.0, 0.3333, 0.4825], ["Ga", 0.1667, 0.6667, 0.44], ["Ga", 0.3333, 1.0, 0.44], ["Ga", 0.1667, 0.1667, 0.44], ["Ga", 0.3333, 0.5, 0.44], ["Ga", 0.5, 0.8333, 0.44], ["Ga", 0.5, 0.3333, 0.44], ["Ga", 0.6667, 0.6667, 0.44], ["Ga", 0.8333, 1.0, 0.44], ["Ga", 0.6667, 0.1667, 0.44], ["Ga", 0.8333, 0.5, 0.44], ["Ga", 0.0, 0.8333, 0.44], ["Ga", 1.0, 0.3333, 0.44], ["N", 0.0, 0.5, 0.4261], ["N", 0.1667, 0.8333, 0.4261], ["N", 0.0, 0.0, 0.4261], ["N", 0.1667, 0.3333, 0.4261], ["N", 0.3333, 0.6667, 0.4261], ["N", 0.3333, 0.1667, 0.4261], ["N", 0.5, 0.5, 0.4261], ["N", 0.6667, 0.8333, 0.4261], ["N", 0.5, 0.0, 0.4261], ["N", 0.6667, 0.3333, 0.4261], ["N", 0.8333, 0.6667, 0.4261], ["N", 0.8333, 0.1667, 0.4261], ["Ga", 0.0, 0.5, 0.3836], ["Ga", 0.1667, 0.8333, 0.3836], ["Ga", 0.0, 0.0, 0.3836], ["Ga", 0.1667, 0.3333, 0.3836], ["Ga", 0.3333, 0.6667, 0.3836], ["Ga", 0.3333, 0.1667, 0.3836], ["Ga", 0.5, 0.5, 0.3836], ["Ga", 0.6667, 0.8333, 0.3836], ["Ga", 0.5, 0.0, 0.3836], ["Ga", 0.6667, 0.3333, 0.3836], ["Ga", 0.8333, 0.6667, 0.3836], ["Ga", 0.8333, 0.1667, 0.3836], ["N", 0.1667, 0.6667, 0.3697], ["N", 0.3333, 1.0, 0.3697], ["N", 0.1667, 0.1667, 0.3697], ["N", 0.3333, 0.5, 0.3697], ["N", 0.5, 0.8333, 0.3697], ["N", 0.5, 0.3333, 0.3697], ["N", 0.6667, 0.6667, 0.3697], ["N", 0.8333, 1.0, 0.3697], ["N", 0.6667, 0.1667, 0.3697], ["N", 0.8333, 0.5, 0.3697], ["N", 0.0, 0.8333, 0.3697], ["N", 1.0, 0.3333, 0.3697], ["H", 0.3333, 1.0, 0.3476], ["H", 0.1667, 0.1667, 0.3476], ["H", 0.3333, 0.5, 0.3476], ["H", 0.5, 0.8333, 0.3476], ["H", 0.6667, 0.6667, 0.3476], ["H", 0.6667, 0.1667, 0.3476], ["H", 0.8333, 0.5, 0.3476], ["H", 0.0, 0.8333, 0.3476], ["H", 1.0, 0.3333, 0.3476], ["Ga", 0.9959, 0.5032, 0.0031], ["Ga", 0.1691, 0.8313, 0.0028], ["Ga", 0.0072, 0.0019, 0.0018], ["Ga", 0.1718, 0.3331, 0.9985], ["Ga", 0.3319, 0.6636, 0.9997], ["Ga", 0.3372, 0.1718, 0.003], ["Ga", 0.507, 0.5119, 0.9977], ["Ga", 0.675, 0.8362, 0.001], ["Ga", 0.4903, 0.9963, 0.9971], ["Ga", 0.6649, 0.3351, 0.9997], ["Ga", 0.8344, 0.6671, 0.0015], ["Ga", 0.8321, 0.1649, 0.9995], ["N", 0.1672, 0.664, 0.0158], ["N", 0.3335, 0.0013, 0.0153], ["N", 0.1684, 0.17, 0.0153], ["N", 0.3353, 0.4989, 0.0132], ["N", 0.5024, 0.8342, 0.0116], ["N", 0.5037, 0.3436, 0.0138], ["N", 0.6712, 0.6701, 0.0149], ["N", 0.8383, 0.0034, 0.0143], ["N", 0.6624, 0.1631, 0.0116], ["N", 0.8291, 0.4983, 0.0157], ["N", 0.0026, 0.8332, 0.0148], ["N", 0.0011, 0.3342, 0.0117], ["Ga", 0.1673, 0.6664, 0.0573], ["Ga", 0.334, 0.0002, 0.0569], ["Ga", 0.167, 0.1675, 0.0569], ["Ga", 0.3339, 0.4993, 0.0557], ["Ga", 0.5001, 0.8338, 0.0553], ["Ga", 0.5013, 0.3361, 0.0561], ["Ga", 0.6667, 0.6663, 0.0567], ["Ga", 0.834, 0.0003, 0.0565], ["Ga", 0.6654, 0.1659, 0.0553], ["Ga", 0.8321, 0.4996, 0.0572], ["Ga", 0.0003, 0.8332, 0.0569], ["Ga", 0.0008, 0.333, 0.0557], ["N", 0.0, 0.5, 0.0703], ["N", 0.1667, 0.8333, 0.0703], ["N", 0.0, 0.0, 0.0703], ["N", 0.1667, 0.3333, 0.0703], ["N", 0.3333, 0.6667, 0.0703], ["N", 0.3333, 0.1667, 0.0703], ["N", 0.5, 0.5, 0.0703], ["N", 0.6667, 0.8333, 0.0703], ["N", 0.5, 0.0, 0.0703], ["N", 0.6667, 0.3333, 0.0703], ["N", 0.8333, 0.6667, 0.0703], ["N", 0.8333, 0.1667, 0.0703], ["Ga", 0.0, 0.5, 0.1128], ["Ga", 0.1667, 0.8333, 0.1128], ["Ga", 0.0, 0.0, 0.1128], ["Ga", 0.1667, 0.3333, 0.1128], ["Ga", 0.3333, 0.6667, 0.1128], ["Ga", 0.3333, 0.1667, 0.1128], ["Ga", 0.5, 0.5, 0.1128], ["Ga", 0.6667, 0.8333, 0.1128], ["Ga", 0.5, 0.0, 0.1128], ["Ga", 0.6667, 0.3333, 0.1128], ["Ga", 0.8333, 0.6667, 0.1128], ["Ga", 0.8333, 0.1667, 0.1128], ["N", 0.1667, 0.6667, 0.1267], ["N", 0.3333, 1.0, 0.1267], ["N", 0.1667, 0.1667, 0.1267], ["N", 0.3333, 0.5, 0.1267], ["N", 0.5, 0.8333, 0.1267], ["N", 0.5, 0.3333, 0.1267], ["N", 0.6667, 0.6667, 0.1267], ["N", 0.8333, 1.0, 0.1267], ["N", 0.6667, 0.1667, 0.1267], ["N", 0.8333, 0.5, 0.1267], ["N", 0.0, 0.8333, 0.1267], ["N", 1.0, 0.3333, 0.1267], ["Ga", 0.1667, 0.6667, 0.1692], ["Ga", 0.3333, 1.0, 0.1692], ["Ga", 0.1667, 0.1667, 0.1692], ["Ga", 0.3333, 0.5, 0.1692], ["Ga", 0.5, 0.8333, 0.1692], ["Ga", 0.5, 0.3333, 0.1692], ["Ga", 0.6667, 0.6667, 0.1692], ["Ga", 0.8333, 1.0, 0.1692], ["Ga", 0.6667, 0.1667, 0.1692], ["Ga", 0.8333, 0.5, 0.1692], ["Ga", 0.0, 0.8333, 0.1692], ["Ga", 1.0, 0.3333, 0.1692], ["N", 0.0, 0.5, 0.1831], ["N", 0.1667, 0.8333, 0.1831], ["N", 0.0, 0.0, 0.1831], ["N", 0.1667, 0.3333, 0.1831], ["N", 0.3333, 0.6667, 0.1831], ["N", 0.3333, 0.1667, 0.1831], ["N", 0.5, 0.5, 0.1831], ["N", 0.6667, 0.8333, 0.1831], ["N", 0.5, 0.0, 0.1831], ["N", 0.6667, 0.3333, 0.1831], ["N", 0.8333, 0.6667, 0.1831], ["N", 0.8333, 0.1667, 0.1831], ["Ga", 0.0, 0.5, 0.2256], ["Ga", 0.1667, 0.8333, 0.2256], ["Ga", 0.0, 0.0, 0.2256], ["Ga", 0.1667, 0.3333, 0.2256], ["Ga", 0.3333, 0.6667, 0.2256], ["Ga", 0.3333, 0.1667, 0.2256], ["Ga", 0.5, 0.5, 0.2256], ["Ga", 0.6667, 0.8333, 0.2256], ["Ga", 0.5, 0.0, 0.2256], ["Ga", 0.6667, 0.3333, 0.2256], ["Ga", 0.8333, 0.6667, 0.2256], ["Ga", 0.8333, 0.1667, 0.2256], ["N", 0.1667, 0.6667, 0.2395], ["N", 0.3333, 1.0, 0.2395], ["N", 0.1667, 0.1667, 0.2395], ["N", 0.3333, 0.5, 0.2395], ["N", 0.5, 0.8333, 0.2395], ["N", 0.5, 0.3333, 0.2395], ["N", 0.6667, 0.6667, 0.2395], ["N", 0.8333, 1.0, 0.2395], ["N", 0.6667, 0.1667, 0.2395], ["N", 0.8333, 0.5, 0.2395], ["N", 0.0, 0.8333, 0.2395], ["N", 1.0, 0.3333, 0.2395], ["H", 0.3333, 1.0, 0.2616], ["H", 0.1667, 0.1667, 0.2616], ["H", 0.3333, 0.5, 0.2616], ["H", 0.5, 0.8333, 0.2616], ["H", 0.6667, 0.6667, 0.2616], ["H", 0.6667, 0.1667, 0.2616], ["H", 0.8333, 0.5, 0.2616], ["H", 0.0, 0.8333, 0.2616], ["H", 1.0, 0.3333, 0.2616], ["O", 0.0983, 0.5052, 0.8394], ["O", 0.0927, 0.9766, 0.7721], ["B", 0.4285, 0.8244, 0.6614], ["O", 0.3224, 0.4465, 0.8289], ["B", 0.9306, 0.6269, 0.9497], ["B", 0.7608, 0.1383, 0.9352], ["O", 0.8338, 0.7349, 0.7778], ["O", 0.3191, 0.6728, 0.7917], ["O", 0.198, 0.062, 0.7257], ["O", 0.6963, 0.8639, 0.6469], ["B", 0.7727, 0.988, 0.6601], ["B", 0.9883, 0.7525, 0.8385], ["O", 0.7185, 0.2748, 0.6825], ["B", 0.3015, 0.9254, 0.9493], ["Hf", 0.4863, 0.0637, 0.6885], ["O", 0.3571, 0.2529, 0.9033], ["B", 0.6343, 0.3437, 0.814], ["Hf", 0.0965, 0.8241, 0.894], ["O", 0.9654, 0.6681, 0.8628], ["B", 0.5996, 0.7117, 0.947], ["O", 0.1403, 0.6249, 0.7384], ["Hf", 0.3309, 0.6961, 0.7238], ["B", 0.6727, 0.5565, 0.6573], ["O", 0.8559, 0.32, 0.8789], ["Hf", 0.4176, 0.0505, 0.8359], ["Hf", 0.8998, 0.9347, 0.7694], ["O", 0.5018, 0.2553, 0.6958], ["O", 0.9556, 0.9863, 0.7225], ["O", 0.6658, 0.365, 0.9611], ["B", 0.319, 0.3828, 0.7577], ["B", 0.1586, 0.9005, 0.672], ["O", 0.0774, 0.3997, 0.926], ["O", 0.0333, 0.2763, 0.7312], ["O", 0.2513, 0.1358, 0.6467], ["O", 0.0272, 0.0087, 0.962], ["O", 0.9911, 0.9165, 0.9065], ["O", 0.5371, 0.2106, 0.8102], ["Hf", 0.7523, 0.1151, 0.8697], ["B", 0.0992, 0.2965, 0.9346], ["O", 0.5794, 0.7532, 0.9201], ["O", 0.2909, 0.965, 0.6839], ["O", 0.4354, 0.9816, 0.958], ["B", 0.1222, 0.0336, 0.8373], ["O", 0.1779, 0.3102, 0.6497], ["B", 0.3607, 0.8089, 0.7888], ["O", 0.1792, 0.3023, 0.9582], ["O", 0.4658, 0.6078, 0.8799], ["O", 0.5737, 0.0947, 0.8616], ["O", 0.7665, 0.3938, 0.8225], ["O", 0.6731, 0.4709, 0.6807], ["O", 0.3772, 0.8599, 0.7602], ["O", 0.9583, 0.1407, 0.7743], ["O", 0.6017, 0.4093, 0.7565], ["O", 0.2756, 0.5344, 0.6996], ["O", 0.7302, 0.8682, 0.7368], ["Hf", 0.2209, 0.1372, 0.933], ["B", 0.8223, 0.9455, 0.7136], ["B", 0.9235, 0.0814, 0.8258], ["O", 0.953, 0.6188, 0.7633], ["Hf", 0.8854, 0.9747, 0.9324], ["O", 0.4377, 0.8385, 0.6916], ["Hf", 0.9158, 0.464, 0.8509], ["O", 0.216, 0.7089, 0.9], ["B", 0.8459, 0.3421, 0.6676], ["O", 0.5278, 0.5879, 0.9602], ["O", 0.3448, 0.1786, 0.9642], ["O", 0.4561, 0.8161, 0.8866], ["O", 0.543, 0.5239, 0.6481], ["O", 0.5604, 0.2624, 0.6464], ["O", 0.1293, 0.8131, 0.6491], ["B", 0.6163, 0.321, 0.674], ["O", 0.3375, 0.3616, 0.7297], ["O", 0.5917, 0.4459, 0.8077], ["B", 0.7312, 0.852, 0.8364], ["O", 0.1261, 0.1604, 0.6874], ["O", 0.7723, 0.0608, 0.9125], ["O", 0.0538, 0.1747, 0.9186], ["O", 0.8474, 0.383, 0.6392], ["B", 0.1894, 0.1966, 0.66], ["O", 0.4301, 0.4555, 0.7763], ["Hf", 0.5039, 0.5255, 0.8456], ["O", 0.969, 0.3804, 0.6805], ["Hf", 0.1174, 0.3513, 0.6935], ["O", 0.7144, 0.831, 0.9606], ["O", 0.5304, 0.3861, 0.8676], ["O", 0.8388, 0.1181, 0.6483], ["Hf", 0.1446, 0.594, 0.9364], ["O", 0.2914, 0.8904, 0.8692], ["O", 0.4955, 0.9606, 0.6491], ["B", 0.3302, 0.8067, 0.8842], ["O", 0.2957, 0.6323, 0.9612], ["O", 0.1913, 0.8134, 0.9632], ["O", 0.0568, 0.1064, 0.8308], ["O", 0.3587, 0.7034, 0.6477], ["O", 0.3887, 0.8965, 0.811], ["O", 0.6001, 0.3376, 0.9118], ["B", 0.2036, 0.0267, 0.7535], ["O", 0.9885, 0.6591, 0.9221], ["B", 0.5437, 0.4374, 0.7796], ["B", 0.0448, 0.5672, 0.7605], ["Hf", 0.5385, 0.4303, 0.7181], ["O", 0.6879, 0.2022, 0.9306], ["O", 0.4906, 0.7006, 0.7437], ["O", 0.8313, 0.1313, 0.9594], ["Hf", 0.1937, 0.4855, 0.8063], ["O", 0.2593, 0.0902, 0.8382], ["O", 0.656, 0.7148, 0.8311], ["O", 0.8796, 0.1683, 0.8341], ["O", 0.9709, 0.6936, 0.8123], ["B", 0.6121, 0.7288, 0.7318], ["O", 0.0584, 0.9196, 0.6851], ["O", 0.2521, 0.9651, 0.9243], ["O", 0.329, 0.0453, 0.7641], ["O", 0.9756, 0.5403, 0.9635], ["O", 0.1899, 0.3372, 0.7713], ["O", 0.6322, 0.6389, 0.716], ["B", 0.0897, 0.028, 0.7052], ["O", 0.0411, 0.8895, 0.8472], ["O", 0.5031, 0.0538, 0.7309], ["O", 0.7987, 0.6455, 0.6465], ["O", 0.7788, 0.9826, 0.6905], ["O", 0.8284, 0.9436, 0.8135], ["O", 0.7346, 0.9212, 0.8607], ["B", 0.9165, 0.6805, 0.7839], ["B", 0.0518, 0.2492, 0.7584], ["B", 0.6466, 0.3, 0.9356], ["O", 0.0407, 0.4696, 0.7786], ["B", 0.4984, 0.7209, 0.8955], ["O", 0.8559, 0.6764, 0.9617], ["B", 0.4943, 0.3254, 0.8945], ["B", 0.4078, 0.9956, 0.7518]]}, "structure_after_r2scan": {"lattice_angstrom": [[9.567, 5.524, 0.0], [-9.567, 5.524, 0.0], [0.0, 0.0, 46.058]], "sites_fractional": [["Ga", 0.9831, 0.4885, 0.6093], ["Ga", 0.1648, 0.8305, 0.6109], ["Ga", 0.0013, 0.0002, 0.6012], ["Ga", 0.1692, 0.3321, 0.6091], ["Ga", 0.3342, 0.669, 0.609], ["Ga", 0.3359, 0.1686, 0.6102], ["Ga", 0.5053, 0.5029, 0.6096], ["Ga", 0.6683, 0.834, 0.6079], ["Ga", 0.5015, 0.9971, 0.609], ["Ga", 0.6679, 0.3292, 0.6116], ["Ga", 0.8291, 0.6667, 0.6079], ["Ga", 0.8345, 0.1629, 0.6101], ["N", 0.1589, 0.6592, 0.5971], ["N", 0.3334, 0.9987, 0.5968], ["N", 0.1682, 0.1681, 0.5938], ["N", 0.3347, 0.5006, 0.5968], ["N", 0.5009, 0.833, 0.5941], ["N", 0.4984, 0.3332, 0.5952], ["N", 0.6654, 0.6694, 0.5937], ["N", 0.8349, 0.9998, 0.5932], ["N", 0.6683, 0.1633, 0.596], ["N", 0.8264, 0.4997, 0.5938], ["N", 0.0002, 0.8319, 0.595], ["N", 0.0018, 0.3305, 0.5961], ["Ga", 0.1651, 0.6651, 0.5538], ["Ga", 0.3336, 0.0002, 0.5537], ["Ga", 0.1688, 0.1688, 0.5517], ["Ga", 0.3345, 0.5005, 0.5536], ["Ga", 0.5003, 0.8336, 0.5525], ["Ga", 0.5003, 0.3337, 0.5534], ["Ga", 0.6661, 0.6668, 0.5524], ["Ga", 0.8318, 0.0001, 0.5515], ["Ga", 0.6668, 0.1668, 0.5535], ["Ga", 0.8316, 0.4992, 0.5525], ["Ga", 0.9999, 0.8311, 0.5522], ["Ga", 0.0003, 0.3328, 0.5533], ["N", 0.0, 0.5, 0.5389], ["N", 0.1667, 0.8333, 0.5389], ["N", 0.0, 0.0, 0.5389], ["N", 0.1667, 0.3333, 0.5389], ["N", 0.3333, 0.6667, 0.5389], ["N", 0.3333, 0.1667, 0.5389], ["N", 0.5, 0.5, 0.5389], ["N", 0.6667, 0.8333, 0.5389], ["N", 0.5, 0.0, 0.5389], ["N", 0.6667, 0.3333, 0.5389], ["N", 0.8333, 0.6667, 0.5389], ["N", 0.8333, 0.1667, 0.5389], ["Ga", 0.0, 0.5, 0.4964], ["Ga", 0.1667, 0.8333, 0.4964], ["Ga", 0.0, 0.0, 0.4964], ["Ga", 0.1667, 0.3333, 0.4964], ["Ga", 0.3333, 0.6667, 0.4964], ["Ga", 0.3333, 0.1667, 0.4964], ["Ga", 0.5, 0.5, 0.4964], ["Ga", 0.6667, 0.8333, 0.4964], ["Ga", 0.5, 0.0, 0.4964], ["Ga", 0.6667, 0.3333, 0.4964], ["Ga", 0.8333, 0.6667, 0.4964], ["Ga", 0.8333, 0.1667, 0.4964], ["N", 0.1667, 0.6667, 0.4825], ["N", 0.3333, 1.0, 0.4825], ["N", 0.1667, 0.1667, 0.4825], ["N", 0.3333, 0.5, 0.4825], ["N", 0.5, 0.8333, 0.4825], ["N", 0.5, 0.3333, 0.4825], ["N", 0.6667, 0.6667, 0.4825], ["N", 0.8333, 1.0, 0.4825], ["N", 0.6667, 0.1667, 0.4825], ["N", 0.8333, 0.5, 0.4825], ["N", 0.0, 0.8333, 0.4825], ["N", 1.0, 0.3333, 0.4825], ["Ga", 0.1667, 0.6667, 0.44], ["Ga", 0.3333, 1.0, 0.44], ["Ga", 0.1667, 0.1667, 0.44], ["Ga", 0.3333, 0.5, 0.44], ["Ga", 0.5, 0.8333, 0.44], ["Ga", 0.5, 0.3333, 0.44], ["Ga", 0.6667, 0.6667, 0.44], ["Ga", 0.8333, 1.0, 0.44], ["Ga", 0.6667, 0.1667, 0.44], ["Ga", 0.8333, 0.5, 0.44], ["Ga", 0.0, 0.8333, 0.44], ["Ga", 1.0, 0.3333, 0.44], ["N", 0.0, 0.5, 0.4261], ["N", 0.1667, 0.8333, 0.4261], ["N", 0.0, 0.0, 0.4261], ["N", 0.1667, 0.3333, 0.4261], ["N", 0.3333, 0.6667, 0.4261], ["N", 0.3333, 0.1667, 0.4261], ["N", 0.5, 0.5, 0.4261], ["N", 0.6667, 0.8333, 0.4261], ["N", 0.5, 0.0, 0.4261], ["N", 0.6667, 0.3333, 0.4261], ["N", 0.8333, 0.6667, 0.4261], ["N", 0.8333, 0.1667, 0.4261], ["Ga", 0.0, 0.5, 0.3836], ["Ga", 0.1667, 0.8333, 0.3836], ["Ga", 0.0, 0.0, 0.3836], ["Ga", 0.1667, 0.3333, 0.3836], ["Ga", 0.3333, 0.6667, 0.3836], ["Ga", 0.3333, 0.1667, 0.3836], ["Ga", 0.5, 0.5, 0.3836], ["Ga", 0.6667, 0.8333, 0.3836], ["Ga", 0.5, 0.0, 0.3836], ["Ga", 0.6667, 0.3333, 0.3836], ["Ga", 0.8333, 0.6667, 0.3836], ["Ga", 0.8333, 0.1667, 0.3836], ["N", 0.1667, 0.6667, 0.3697], ["N", 0.3333, 1.0, 0.3697], ["N", 0.1667, 0.1667, 0.3697], ["N", 0.3333, 0.5, 0.3697], ["N", 0.5, 0.8333, 0.3697], ["N", 0.5, 0.3333, 0.3697], ["N", 0.6667, 0.6667, 0.3697], ["N", 0.8333, 1.0, 0.3697], ["N", 0.6667, 0.1667, 0.3697], ["N", 0.8333, 0.5, 0.3697], ["N", 0.0, 0.8333, 0.3697], ["N", 1.0, 0.3333, 0.3697], ["H", 0.3333, 1.0, 0.3476], ["H", 0.1667, 0.1667, 0.3476], ["H", 0.3333, 0.5, 0.3476], ["H", 0.5, 0.8333, 0.3476], ["H", 0.6667, 0.6667, 0.3476], ["H", 0.6667, 0.1667, 0.3476], ["H", 0.8333, 0.5, 0.3476], ["H", 0.0, 0.8333, 0.3476], ["H", 1.0, 0.3333, 0.3476], ["Ga", 0.9959, 0.5041, 0.003], ["Ga", 0.1704, 0.8327, 0.0025], ["Ga", 0.0054, 0.0021, 0.0018], ["Ga", 0.1711, 0.3326, 0.9985], ["Ga", 0.3325, 0.6641, 0.0001], ["Ga", 0.3357, 0.1706, 0.0026], ["Ga", 0.5068, 0.5119, 0.9975], ["Ga", 0.6744, 0.8363, 0.0013], ["Ga", 0.4916, 0.9974, 0.9978], ["Ga", 0.665, 0.3353, 0.0001], ["Ga", 0.8349, 0.6679, 0.0009], ["Ga", 0.8314, 0.1649, 0.9997], ["N", 0.1675, 0.6648, 0.0157], ["N", 0.3341, 0.0016, 0.0155], ["N", 0.1675, 0.1698, 0.0153], ["N", 0.3354, 0.4986, 0.0132], ["N", 0.5025, 0.8345, 0.0121], ["N", 0.5023, 0.3427, 0.0135], ["N", 0.6714, 0.67, 0.0148], ["N", 0.8375, 0.0036, 0.0145], ["N", 0.6629, 0.1639, 0.0122], ["N", 0.8294, 0.4996, 0.0156], ["N", 0.0031, 0.8336, 0.0145], ["N", 0.0009, 0.3349, 0.0116], ["Ga", 0.1673, 0.6666, 0.0572], ["Ga", 0.3339, 0.0003, 0.057], ["Ga", 0.1668, 0.1674, 0.0569], ["Ga", 0.334, 0.4992, 0.0557], ["Ga", 0.5001, 0.8339, 0.0555], ["Ga", 0.5007, 0.3359, 0.0559], ["Ga", 0.6668, 0.6662, 0.0566], ["Ga", 0.8339, 0.0004, 0.0566], ["Ga", 0.6654, 0.1659, 0.0555], ["Ga", 0.8322, 0.5, 0.0571], ["Ga", 0.0003, 0.8332, 0.0567], ["Ga", 0.0008, 0.3332, 0.0556], ["N", 0.0, 0.5, 0.0703], ["N", 0.1667, 0.8333, 0.0703], ["N", 0.0, 0.0, 0.0703], ["N", 0.1667, 0.3333, 0.0703], ["N", 0.3333, 0.6667, 0.0703], ["N", 0.3333, 0.1667, 0.0703], ["N", 0.5, 0.5, 0.0703], ["N", 0.6667, 0.8333, 0.0703], ["N", 0.5, 0.0, 0.0703], ["N", 0.6667, 0.3333, 0.0703], ["N", 0.8333, 0.6667, 0.0703], ["N", 0.8333, 0.1667, 0.0703], ["Ga", 0.0, 0.5, 0.1128], ["Ga", 0.1667, 0.8333, 0.1128], ["Ga", 0.0, 0.0, 0.1128], ["Ga", 0.1667, 0.3333, 0.1128], ["Ga", 0.3333, 0.6667, 0.1128], ["Ga", 0.3333, 0.1667, 0.1128], ["Ga", 0.5, 0.5, 0.1128], ["Ga", 0.6667, 0.8333, 0.1128], ["Ga", 0.5, 0.0, 0.1128], ["Ga", 0.6667, 0.3333, 0.1128], ["Ga", 0.8333, 0.6667, 0.1128], ["Ga", 0.8333, 0.1667, 0.1128], ["N", 0.1667, 0.6667, 0.1267], ["N", 0.3333, 1.0, 0.1267], ["N", 0.1667, 0.1667, 0.1267], ["N", 0.3333, 0.5, 0.1267], ["N", 0.5, 0.8333, 0.1267], ["N", 0.5, 0.3333, 0.1267], ["N", 0.6667, 0.6667, 0.1267], ["N", 0.8333, 1.0, 0.1267], ["N", 0.6667, 0.1667, 0.1267], ["N", 0.8333, 0.5, 0.1267], ["N", 0.0, 0.8333, 0.1267], ["N", 1.0, 0.3333, 0.1267], ["Ga", 0.1667, 0.6667, 0.1692], ["Ga", 0.3333, 1.0, 0.1692], ["Ga", 0.1667, 0.1667, 0.1692], ["Ga", 0.3333, 0.5, 0.1692], ["Ga", 0.5, 0.8333, 0.1692], ["Ga", 0.5, 0.3333, 0.1692], ["Ga", 0.6667, 0.6667, 0.1692], ["Ga", 0.8333, 1.0, 0.1692], ["Ga", 0.6667, 0.1667, 0.1692], ["Ga", 0.8333, 0.5, 0.1692], ["Ga", 0.0, 0.8333, 0.1692], ["Ga", 1.0, 0.3333, 0.1692], ["N", 0.0, 0.5, 0.1831], ["N", 0.1667, 0.8333, 0.1831], ["N", 0.0, 0.0, 0.1831], ["N", 0.1667, 0.3333, 0.1831], ["N", 0.3333, 0.6667, 0.1831], ["N", 0.3333, 0.1667, 0.1831], ["N", 0.5, 0.5, 0.1831], ["N", 0.6667, 0.8333, 0.1831], ["N", 0.5, 0.0, 0.1831], ["N", 0.6667, 0.3333, 0.1831], ["N", 0.8333, 0.6667, 0.1831], ["N", 0.8333, 0.1667, 0.1831], ["Ga", 0.0, 0.5, 0.2256], ["Ga", 0.1667, 0.8333, 0.2256], ["Ga", 0.0, 0.0, 0.2256], ["Ga", 0.1667, 0.3333, 0.2256], ["Ga", 0.3333, 0.6667, 0.2256], ["Ga", 0.3333, 0.1667, 0.2256], ["Ga", 0.5, 0.5, 0.2256], ["Ga", 0.6667, 0.8333, 0.2256], ["Ga", 0.5, 0.0, 0.2256], ["Ga", 0.6667, 0.3333, 0.2256], ["Ga", 0.8333, 0.6667, 0.2256], ["Ga", 0.8333, 0.1667, 0.2256], ["N", 0.1667, 0.6667, 0.2395], ["N", 0.3333, 1.0, 0.2395], ["N", 0.1667, 0.1667, 0.2395], ["N", 0.3333, 0.5, 0.2395], ["N", 0.5, 0.8333, 0.2395], ["N", 0.5, 0.3333, 0.2395], ["N", 0.6667, 0.6667, 0.2395], ["N", 0.8333, 1.0, 0.2395], ["N", 0.6667, 0.1667, 0.2395], ["N", 0.8333, 0.5, 0.2395], ["N", 0.0, 0.8333, 0.2395], ["N", 1.0, 0.3333, 0.2395], ["H", 0.3333, 1.0, 0.2616], ["H", 0.1667, 0.1667, 0.2616], ["H", 0.3333, 0.5, 0.2616], ["H", 0.5, 0.8333, 0.2616], ["H", 0.6667, 0.6667, 0.2616], ["H", 0.6667, 0.1667, 0.2616], ["H", 0.8333, 0.5, 0.2616], ["H", 0.0, 0.8333, 0.2616], ["H", 1.0, 0.3333, 0.2616], ["O", 0.1118, 0.5061, 0.8404], ["O", 0.0991, 0.9756, 0.7736], ["B", 0.4352, 0.8242, 0.6616], ["O", 0.3302, 0.4406, 0.8294], ["B", 0.935, 0.6305, 0.9492], ["B", 0.7558, 0.1346, 0.9357], ["O", 0.8418, 0.7327, 0.7775], ["O", 0.334, 0.6672, 0.7923], ["O", 0.2063, 0.0573, 0.7272], ["O", 0.6995, 0.8623, 0.6469], ["B", 0.7787, 0.9859, 0.6602], ["B", 0.003, 0.7551, 0.8387], ["O", 0.7212, 0.2685, 0.6821], ["B", 0.3096, 0.9305, 0.9494], ["Hf", 0.4948, 0.0625, 0.6893], ["O", 0.3456, 0.2482, 0.9031], ["B", 0.6499, 0.3433, 0.8138], ["Hf", 0.1107, 0.8289, 0.8937], ["O", 0.9782, 0.6689, 0.8627], ["B", 0.6077, 0.7093, 0.9468], ["O", 0.1515, 0.6227, 0.7397], ["Hf", 0.339, 0.6924, 0.7237], ["B", 0.6773, 0.5542, 0.6575], ["O", 0.8658, 0.3197, 0.8797], ["Hf", 0.4347, 0.0472, 0.8347], ["Hf", 0.9065, 0.9328, 0.7702], ["O", 0.5064, 0.2519, 0.6955], ["O", 0.9649, 0.9833, 0.7234], ["O", 0.6685, 0.3632, 0.9616], ["B", 0.3291, 0.3808, 0.7585], ["B", 0.1674, 0.9001, 0.6725], ["O", 0.0772, 0.4019, 0.9271], ["O", 0.0424, 0.2753, 0.7316], ["O", 0.2548, 0.1325, 0.6469], ["O", 0.0165, 0.0042, 0.9621], ["O", 0.0133, 0.9297, 0.9075], ["O", 0.5578, 0.2087, 0.8096], ["Hf", 0.7647, 0.1153, 0.8703], ["B", 0.0942, 0.2947, 0.9351], ["O", 0.6074, 0.7486, 0.9182], ["O", 0.2995, 0.9636, 0.6845], ["O", 0.4425, 0.9849, 0.9586], ["B", 0.1398, 0.0343, 0.8368], ["O", 0.1778, 0.3039, 0.65], ["B", 0.3804, 0.8045, 0.7892], ["O", 0.1742, 0.2973, 0.9585], ["O", 0.4734, 0.6099, 0.8785], ["O", 0.5876, 0.094, 0.8614], ["O", 0.7822, 0.3992, 0.823], ["O", 0.6806, 0.4676, 0.6804], ["O", 0.3913, 0.8549, 0.7607], ["O", 0.9673, 0.1392, 0.7747], ["O", 0.6093, 0.4053, 0.7568], ["O", 0.2807, 0.5299, 0.6997], ["O", 0.7379, 0.865, 0.7367], ["Hf", 0.2095, 0.1276, 0.9323], ["B", 0.8325, 0.9424, 0.7139], ["B", 0.939, 0.0796, 0.827], ["O", 0.9626, 0.6163, 0.764], ["Hf", 0.8805, 0.9679, 0.9313], ["O", 0.4465, 0.8365, 0.6918], ["Hf", 0.9293, 0.4642, 0.8517], ["O", 0.2264, 0.7119, 0.9003], ["B", 0.8507, 0.3401, 0.6678], ["O", 0.5305, 0.5854, 0.9596], ["O", 0.3308, 0.1624, 0.9639], ["O", 0.4694, 0.8174, 0.8895], ["O", 0.5464, 0.52, 0.6486], ["O", 0.5654, 0.2628, 0.6459], ["O", 0.1377, 0.8137, 0.6494], ["B", 0.6207, 0.3179, 0.6734], ["O", 0.3502, 0.3616, 0.7305], ["O", 0.6014, 0.441, 0.8081], ["B", 0.747, 0.8501, 0.838], ["O", 0.1361, 0.1592, 0.6886], ["O", 0.766, 0.0548, 0.9132], ["O", 0.044, 0.1724, 0.919], ["O", 0.854, 0.3831, 0.6397], ["B", 0.1937, 0.1929, 0.6607], ["O", 0.4384, 0.4505, 0.7776], ["Hf", 0.5125, 0.5218, 0.8454], ["O", 0.9725, 0.3783, 0.6814], ["Hf", 0.1211, 0.3479, 0.6935], ["O", 0.7129, 0.8308, 0.9613], ["O", 0.5276, 0.3803, 0.8687], ["O", 0.8432, 0.1165, 0.6483], ["Hf", 0.1504, 0.598, 0.9368], ["O", 0.3085, 0.8912, 0.8689], ["O", 0.5023, 0.9606, 0.6494], ["B", 0.3441, 0.8085, 0.8851], ["O", 0.2999, 0.6332, 0.9615], ["O", 0.1977, 0.8178, 0.9631], ["O", 0.0734, 0.1073, 0.8316], ["O", 0.3623, 0.7034, 0.6479], ["O", 0.4194, 0.8947, 0.8113], ["O", 0.5853, 0.3282, 0.9137], ["B", 0.2094, 0.0208, 0.755], ["O", 0.9956, 0.6647, 0.9218], ["B", 0.5522, 0.4328, 0.7801], ["B", 0.0547, 0.5651, 0.7615], ["Hf", 0.5491, 0.4274, 0.7182], ["O", 0.6846, 0.1996, 0.9302], ["O", 0.4984, 0.6952, 0.7432], ["O", 0.8261, 0.1292, 0.9598], ["Hf", 0.2035, 0.4818, 0.807], ["O", 0.2763, 0.0875, 0.836], ["O", 0.6719, 0.7132, 0.8325], ["O", 0.8939, 0.1659, 0.8351], ["O", 0.9865, 0.7025, 0.812], ["B", 0.6212, 0.7254, 0.7316], ["O", 0.0676, 0.9183, 0.686], ["O", 0.2632, 0.9668, 0.9236], ["O", 0.3307, 0.0303, 0.766], ["O", 0.9804, 0.5456, 0.9635], ["O", 0.1991, 0.3353, 0.7715], ["O", 0.6429, 0.636, 0.716], ["B", 0.0994, 0.0259, 0.7064], ["O", 0.0585, 0.892, 0.848], ["O", 0.5073, 0.0526, 0.7317], ["O", 0.8023, 0.6461, 0.6466], ["O", 0.7924, 0.9806, 0.6904], ["O", 0.8444, 0.9418, 0.8151], ["O", 0.7499, 0.9194, 0.8624], ["B", 0.9272, 0.6816, 0.7839], ["B", 0.0612, 0.2474, 0.7588], ["B", 0.642, 0.2954, 0.9363], ["O", 0.0498, 0.4673, 0.7799], ["B", 0.5149, 0.7219, 0.8951], ["O", 0.857, 0.6773, 0.9609], ["B", 0.4844, 0.3184, 0.8954], ["B", 0.4142, 0.9883, 0.7528]]}, "definitions": "The barrier for holes is the channel's valence edge less the insulator's, and that for electrons is the insulator's conduction edge less the channel's. By our own rule, the glass's valence edge passes over one filled level for every 20 anions, which in oxides usually puts it 0.2 to 0.7 eV under the highest, and with nitrogen can put it further. Its conduction edge passes over up to as many empty levels that are spread over fewer than ten atoms.", "notes_on_the_results": {"known_limit": "Against 12 measured cases on GaN and SiC, ten of this method's conduction edges were within about 0.8 eV, as often high as low. MgO's was about 3 eV too low, and that of an oxide of Al and Ti 1.5 eV too high. So a change in the barrier for electrons between insulators was no better than predicting none. "}, "run_times": ["r²SCAN and HSE06 on the channel's crystal (4 atoms): 11 s on 16 vCPUs (Intel Xeon).", "melt, quench and vibrations of the glass with PET-MAD, 6 runs (114 atoms): 2,106 to 2,471 s each on 4 vCPUs (AMD EPYC).", "r²SCAN relaxation of the glass in the DFT code, 6 runs (114 atoms): 298 to 547 s each on 16 vCPUs (AMD EPYC).", "levels of the glass in the DFT code, once with HSE06 and twice with dielectric-dependent PBE0, 6 runs (114 atoms): 301 to 802 s each on 16 vCPUs (AMD EPYC, Intel Xeon).", "melt and quench of the insulator on the channel with PET-MAD, 10 runs (299 atoms): 786 to 2,031 s each on 16 vCPUs (AMD EPYC, Intel Xeon).", "r²SCAN relaxation of the stack in the DFT code, 10 runs (389 atoms): 421 to 1,405 s each on 16 vCPUs (AMD EPYC, Intel Xeon)."]}